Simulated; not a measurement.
{"formula": "MnSb2S4", "space_group": "C2/m", "property": "refractive index and optical absorption", "method": {"name": "r²SCAN+rVV10 by independent particles, moved to HSE06's gap, without excitons, local fields, phonons or spin–orbit coupling", "program": "dft", "known_error": "We have no test on magnets, and in our tests on 54 other crystals with direct gaps over 1.2 eV, it missed the refractive index measured below the gap by 3% on average."}, "notes": ["The onsets share the error of HSE06's gap. In our tests on eight chalcogenides of divalent manganese, HSE06 missed the measured gap by 0.3 eV on average, and was about 1 eV too narrow in the one oxide.", "The remaining notes are on the crystal's structure and ground state.", "A crystal with this formula and space group has been made, but this one began from another, predicted structure, and needn't have the same arrangement of atoms.", "A non-collinear magnetic order, of which none was calculated, may be lower.", "Without a U, the gap in r²SCAN+rVV10 of a compound with moments on an open d shell can be several times too narrow.", "r²SCAN+rVV10 can choose the wrong magnetic order, or give one to a crystal that really has none."], "caution": "Some of these results are doubtful; see the notes after them.", "structure": {"cell": {"a": 12.422, "b": 3.788, "c": 7.92, "beta": 108.21}, "sites": [["Mn", "2a", 0, 0, 0], ["Sb", "4i", 0.2446, 0, 0.7578], ["S", "4i", 0.136, 0, 0.3152], ["S", "4i", 0.3776, 0, 0.0659]], "relaxed_in": "r²SCAN+rVV10", "starting_structure": "a guess, made by putting other elements into another crystal's structure, and relaxing or resizing it with learned potentials"}, "values": {"refractive_index_at_long_wavelengths": 2.86, "electronic_permittivity": 8.17, "refractive_index_at_589_nm": 3.23, "refractive_index_at_589_nm_by_polarisation": {"at 51° from a": 2.93, "at 33° from c": 3.35, "nearly perpendicular to the ac plane": 3.39}, "birefringence_at_long_wavelengths": 0.347, "birefringence_at_589_nm": 0.457, "abbe_number": null, "onset_of_direct_absorption_at_1_per_μm_eV": 2.33, "onset_above_band_gap_eV": 0.64, "onset_of_direct_absorption_at_10_per_μm_eV": 2.78, "direct_absorption_at_589_nm_per_μm": 0.39, "efficiency_of_an_ideal_solar_cell_0.5_μm_thick_by_direct_absorption_percent": 14.0}, "ground_state": {"method": "r²SCAN+rVV10", "program": "dft", "energy_above_hull_meV_per_atom": 13, "magnetic_order": "antiferromagnetic"}, "notes_on_the_results": {"notes": ["Every transition is moved up by 0.82 eV, which makes the least direct gap 1.81 eV, as in HSE06. The band gap in HSE06 is 1.69 eV, and without phonons nothing is absorbed between the two.", "The transition across r²SCAN+rVV10's least direct gap is forbidden or nearly so: its Kane energy 2|p|²/m is under 0.01 eV. The first transition at that point whose mean Kane energy is 1 eV or more lies 0.98 eV higher.", "Direct absorption that is under 1 per μm, but can still matter in a thick piece, begins at the least direct gap of 1.81 eV.", "Some polarisation reaches 1 per μm at 2.19 eV, and at 2.36 eV all of them do, a spread of 0.17 eV. The first polarisation lies at 24° from b and the last at 42° from c, 60° apart.", "Up to 9 eV, the mean ε₂, smoothed by 0.1 eV, has a peak of 12 at 5.2 eV.", "Light of 589 nm lies above the direct gap, so the index there is the real part of a complex one, which we haven't tested and which can change fast with the wavelength. The mean index rises by 0.4019 from 656 to 486 nm, for an Abbe number of 5.5, which doesn't count, since the crystal absorbs at or near those wavelengths.", "Sunlight (AM1.5G) offers 22.8 mA/cm² above the band gap of 1.69 eV, of which a film 500 nm thick on a mirror, with no reflection at its front, absorbs 11.1 by direct transitions. With only the radiative loss of a perfect absorber with that gap, a film's efficiency would be 14.0%.", "In a magnet one shift for all transitions is crude, and those within an ion's own shell, which colour many such crystals, are missing. Its magnetic order, with its orbitals, has less symmetry than the given structure, and so adds to any difference between polarisations. Domains, or warmth, would average that part out. Local fields would lower the index and the absorption most for light polarised perpendicular to its chains. If p, d or f levels of Sb form a band edge, spin–orbit coupling mixes them, which can brighten a weak or forbidden transition, though not one that parity forbids, and can shrink the spread between polarisations.", "The remaining notes are on the crystal's structure and ground state.", "Another structure of this formula, a measured one (COD 9011491) in space group Pnma, lies 11 meV per atom below the crystal."]}, "run_times": {"this_property": ["HSE06 single point with band energies (14 atoms, 18 k-points, bands at 6 k-points, spin-polarised): 34 s on 16 vCPUs (AMD EPYC).", "r²SCAN+rVV10 single point with independent-particle optics (14 atoms, 120 k-points, 60-point k-mesh for the optics, 144 bands, k·p interpolation between the k-points, spin-polarised): 74 s on 16 vCPUs (AMD EPYC).", "r²SCAN+rVV10 single point with independent-particle optics (14 atoms, 120 k-points, 1 k-point for the optics, 32 empty bands, spin-polarised): 45 s on 16 vCPUs (AMD EPYC).", "Together these used 41 vCPU-minutes."]}}